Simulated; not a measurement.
{"formula": "NiRuSb4", "space_group": "P2/m", "property": "relaxed structure and formation energy", "method": {"name": "r²SCAN", "program": "dft", "known_error": "On compounds other than oxides and halides in our tests, it missed measured formation enthalpies by 0.06 eV per atom and volumes by 1.6% on average. Its competing phases and elements may have used any of our builds. Put on one zero, their energies agreed within 0.13 meV per atom in nine of ten, but about one magnetic run in fifty ended in another state."}, "notes": ["A learned potential took the relaxation's first steps, and DFT finished it. No distortion of lower symmetry was looked for, except any that an order of spins or orbitals brings, so the crystal may be unstable against one.", "The values with spin–orbit coupling rest on a further run, with no atom moved and the spins started along c. All the others leave it out.", "The hull is built from a list of measured and predicted phases of these elements, in the same method. Most of those were relaxed by a learned potential and then loosely by DFT, which in a few left the potential's cell as it was.", "In our tests the cohesive energies of 22 transition metals missed by 0.4 eV per atom on average, and a compound carries its elements' errors in proportion.", "The states at the Fermi level are averaged over about 0.1 eV.", "A label such as Sb1 counts that element's sites, in the structure's order.", "The formation energy is relative to ferromagnetic fcc Ni, hcp Ru and rhombohedral Sb.", "Our list of phases has no other structure of this formula, so none was compared.", "The magnetic orders were compared without spin–orbit coupling, which is strong on Ru, and can change which is lowest.", "r²SCAN can give a metal moments that are too large, or that the real one lacks, and can choose the wrong order."], "caution": "Some of these results are doubtful; see the notes after them.", "structure": {"cell": {"a": 5.707, "b": 3.45, "c": 6.533, "beta": 90.18}, "sites": [["Ni", "1a", 0, 0, 0], ["Ru", "1h", 0.5, 0.5, 0.5], ["Sb", "2m", 0.1895, 0, 0.6432], ["Sb", "2n", 0.2996, 0.5, 0.1365]], "relaxed_in": "r²SCAN", "before_relaxation": {"source": "a calculated one from the Open Quantum Materials Database", "space_group": "P2/m", "cell": {"a": 5.824, "b": 3.379, "c": 6.589, "beta": 90.11}, "sites": [["Ni", "1a", 0, 0, 0], ["Ru", "1h", 0.5, 0.5, 0.5], ["Sb", "2m", 0.1868, 0, 0.6447], ["Sb", "2n", 0.3023, 0.5, 0.1387]]}}, "values": {"formation_energy_eV_per_atom": -0.212, "energy_above_hull_meV_per_atom": 34, "cohesive_energy_eV_per_atom": 3.73, "band_gap_eV": 0.0, "states_at_fermi_level_per_eV_per_atom": 0.21, "unenhanced_sommerfeld_coefficient_mJ_per_K2_per_mol_of_atoms": 0.49, "density_g_per_cm3": 8.35, "volume_Å3_per_atom": 21.44, "magnetic_order": "antiferromagnetic", "kind_of_order_is_decided_in_this_method": false, "net_moment_μB_per_formula_unit": 0.0, "formation_energy_with_spin_orbit_eV_per_atom": -0.209, "band_gap_with_spin_orbit_eV": 0.0, "states_at_fermi_level_with_spin_orbit_per_eV_per_atom": 0.21, "dimensions_of_bonding": 3, "is_polar": false, "nearest_neighbours_Å": {"Ni–Sb": 2.57, "Ru–Sb": 2.63}, "neighbours": {"Ni": "6 Sb (2 at 2.57 and 4 at 2.59 Å) [octahedron, angles 84 to 96°]", "Ru": "6 Sb (2 at 2.63 and 4 at 2.65 Å) [octahedron, angles 81 to 99°]", "Sb1": "1 Ni at 2.57 Å, 2 Ru at 2.65 Å and 1 Sb at 2.86 Å", "Sb2": "2 Ni at 2.59 Å, 1 Ru at 2.63 Å and 1 Sb at 2.90 Å"}, "shortest_distances_of_other_pairs_Å": {"Ni–Ni": 3.45, "Ru–Ru": 3.45}, "lowest_mixture_of_other_formulas": [{"formula": "NiRuSb6", "space_group": "C2/m", "share_of_atoms": 0.444, "formation_energy_eV_per_atom": -0.212, "structure_is_from": "the Materials Project"}, {"formula": "RuSb2", "space_group": "Pnnm", "share_of_atoms": 0.333, "formation_energy_eV_per_atom": -0.286, "structure_is_from": "the Materials Project"}, {"formula": "NiSb", "space_group": "P6_3/mmc", "share_of_atoms": 0.222, "formation_energy_eV_per_atom": -0.255, "structure_is_from": "the Materials Project"}], "energy_above_that_mixture_meV_per_atom": 34}, "notes_on_the_results": {"notes": ["The magnetic order is undecided, since the lowest states are too close to rank with confidence.", "Its electrons could fill whole bands, but these overlap the next by at least 1.91 eV."]}, "run_times": {"relaxation_and_ground_state": ["The learned potential PET-OMat, first guess at the structure, which DFT may not use (6 atoms): 7 s on 4 vCPUs (AMD EPYC).", "r²SCAN single point, 7 runs (6 atoms): from 12 s (72 k-points, spin-polarised) to 24 s (360 k-points, spin-polarised, light settings) on 4 vCPUs (AMD EPYC), summing to 2.0 min.", "r²SCAN single point, 11 runs (spin-polarised): from 8 s (6 atoms, 396 k-points, light settings) to 57 s (24 atoms, 99 k-points, light settings) on 16 vCPUs (AMD EPYC), summing to 4.2 min.", "r²SCAN relaxation, 3 runs (spin-polarised): from 19 s (6 atoms, 288 k-points, 6 steps) to 69 s (12 atoms, 336 k-points, 5 steps) on 16 vCPUs (AMD EPYC), summing to 1.9 min.", "r²SCAN single point, 4 runs (12 atoms, spin-polarised, light settings): from 22 s (160 k-points) to 47 s (180 k-points) on 16 vCPUs (AMD EPYC), summing to 2.3 min.", "r²SCAN single point with band energies (12 atoms, 336 k-points, bands at 240 k-points, spin-polarised): 50 s on 16 vCPUs (AMD EPYC).", "r²SCAN single point with density of states (12 atoms, 72 k-points, 576-point k-mesh for the density of states, spin-polarised): 33 s on 16 vCPUs (AMD EPYC).", "r²SCAN+SOC single point with density of states (12 atoms, 72 k-points, 576-point k-mesh for the density of states): 83 s on 16 vCPUs (AMD EPYC).", "Together these used 3.1 vCPU-hours."]}}